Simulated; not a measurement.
{"formula": "Tl2MoF6", "space_group": "P-3m1", "property": "magnetic ground state among collinear orders", "method": {"name": "r²SCAN+U (U = 2.7 eV on Mo)", "program": "dft", "known_error": "On oxides and halides with a U in our tests, it told rightly whether a magnet has a net moment or is an antiferromagnet in 158 of 184, missed measured ordered moments by 0.3 μB on average, and gave an order to 10 of 11 that really have none. Its competing phases and elements may have used any of our builds. Put on one zero, their energies agreed within 0.13 meV per atom in nine of ten, but about one magnetic run in fifty ended in another state."}, "notes": ["The moments are spins alone, and a site's is that within a sphere whose radius is about 0.4 of its atom's shortest bond. That holds only a third to three quarters of a 4d or 5d ion's spin.", "The values with spin–orbit coupling rest on a further run, with no atom moved and the spins started along c. All the others leave it out.", "The gap in r²SCAN+U may be too narrow, but a U on Mo or W can also open a gap in a crystal that is really a metal."], "caution": "Some of these results are doubtful; see the notes after them.", "values": {"magnetic_order": "ferromagnetic", "kind_of_order_is_decided_in_this_method": false, "net_moment_μB_per_formula_unit": 2.0, "magnetisation_T": 0.16, "site_moments_μB": {"Mo": 1.12}, "with_spin_orbit": {"sizes_of_spin_moments_μB": {"Mo": 1.11}, "net_spin_moment_μB_per_formula_unit": 1.99}, "without_it_on_the_same_k_points": {"sizes_of_spin_moments_μB": {"Mo": 1.12}, "net_spin_moment_μB_per_formula_unit": 2.0}, "list_of_orders": [{"order": "spins opposed in none of the Mo–Mo pairs at 4.83 Å and 2/3 at 5.99 Å", "energy_meV_per_magnetic_atom": -0.1}, {"order": "spins opposed in all of the Mo–Mo pairs at 4.83 Å and 2/3 at 5.99 Å", "energy_meV_per_magnetic_atom": -0.1}, {"order": "spins opposed in all of the Mo–Mo pairs at 4.83 Å and none at 5.99 Å", "energy_meV_per_magnetic_atom": 0.0}, {"order": "parallel spins", "energy_meV_per_magnetic_atom": 0}]}, "structure": {"cell": {"a": 5.994, "c": 4.83}, "sites": [["Tl", "2d", "1/3", "2/3", 0.3129], ["Mo", "1a", 0, 0, 0], ["F", "6i", 0.1562, 0.8438, 0.7687]], "relaxed_in": "r²SCAN+U (U = 2.7 eV on Mo)", "starting_structure": "a calculated one, made by putting other elements into a structure from the Materials Project or the Crystallography Open Database and relaxing it with the learned potential PET-OMat"}, "ground_state": {"method": "r²SCAN+U", "program": "dft", "energy_above_hull_meV_per_atom": 0}, "notes_on_the_results": {"notes": ["By their coarse meshes of k-points, the list's energies can be several meV off.", "The lowest orders that were compared lie within 1 meV per magnetic atom of each other, so in this method the crystal would order only below about 10 K, if at all, unless other pairs of spins couple more strongly.", "The magnetic order is undecided, since the lowest states are too close to rank with confidence. One of them has opposed spins and no net moment, and the values are for another.", "No state is clearly lower than this one, of those found from five collinear starts. The list's distances and energies, per Mo, are from rougher runs with fewer k-points, on the structure relaxed from parallel spins. With the full k-points, and relaxed only where that promised a gain, the best other state lies 0.1 meV per Mo lower. That is so slight that parallel spins are shown by convention. The gap depends on the order: in r²SCAN+U and on the same k-points, another state, with opposed spins and no net moment, has a gap that is 0.06 eV wider. In the rougher runs, an opposed order at −0.1 meV per Mo has a gap in r²SCAN+U that is 0.14 eV wider than parallel spins'. The list leaves out the state without moments, which lies at +2114.", "The electrons with a U may settle in several states, and this is the lowest that a search found in this cell."]}}